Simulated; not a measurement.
{"formula": "Cu2ZnSnSe3S", "space_group": "P1", "property": "point defect", "of": {"defect": "Zn vacancy"}, "method": {"name": "HSE06 supercell at one k-point, with the atoms held where r²SCAN left them after a search in PBEsol, and corrected for its size", "program": "VASP 6.6.1, with our DFT code for the band gap and the permittivities, and pydefect 0.10.1 for the correction"}, "notes": ["Charges from +2 to −2 were calculated, in a supercell of 48 atoms whose images lie 10.5 Å apart. There, at one mean-value k-point, away from Γ, VASP relaxed 22 defect structures with PBEsol, and then, with r²SCAN, the best at each charge that the defect held. A relaxation stops, often at its first step in the second functional, once it is predicted to gain under 4 meV more in the first or 8 meV in the second, and that gain is counted. One that runs out of steps may have up to 50 meV left. The size correction (after Kumagai and Oba) uses a static permittivity of 12.4 to 13.3 by axis, from our DFT code's perturbation theory with r²SCAN. That functional gives this crystal a direct gap of only 0.19 eV, so the permittivity is a rough one, from a coarse k-mesh that avoids the points of high symmetry.", "At a charge of 0 or above, the vacancy's holes can bond the anions around it in many ways. So further starting structures brought those anions together, or moved one towards the empty site. The most promising new structures, if any, were also relaxed in r²SCAN, and count where it finds them clearly lower. A still lower one isn't ruled out.", "The remaining notes are on the crystal's structure and ground state.", "r²SCAN puts Cu's and Ag's filled d levels too high, so such a compound's gap is typically 0.6 to 1.1 eV too narrow, and can close."], "caution": "Some of these results are doubtful; see the notes after them.", "structure": {"cell": {"a": 5.625, "b": 5.627, "c": 6.872, "alpha": 114.05, "beta": 113.9, "gamma": 90.16}, "sites": [["Cu", "1a", 0, 0, 0], ["Cu", "1a", 0.2953, 0.7635, 0.5282], ["Zn", "1a", 0.5277, 0.4827, 0.0084], ["Sn", "1a", 0.7702, 0.2402, 0.5157], ["Se", "1a", 0.1623, 0.6411, 0.7755], ["Se", "1a", 0.3739, 0.373, 0.2542], ["Se", "1a", 0.9134, 0.8537, 0.2547], ["S", "1a", 0.6448, 0.1129, 0.7714]], "relaxed_in": "r²SCAN", "starting_structure": "a calculated one from the Materials Project"}, "values": {"host_band_gap_eV": 0.91, "stable_charges": [0, -1, -2], "further_charges_may_be_stable": true, "transition_levels": [{"charges": "0/-1", "above_valence_band_eV": null, "below_conduction_band_eV": null}, {"charges": "-1/-2", "above_valence_band_eV": null, "below_conduction_band_eV": null}]}, "ground_state": {"method": "r²SCAN", "program": "our DFT code", "energy_above_hull_meV_per_atom": 16, "magnetic_order": "none"}, "notes_on_the_results": {"notes": ["VASP then ran HSE06 on two of the defect's structures and on the perfect cell, with the atoms held. Those are the states that were stable in r²SCAN or might become so, and the hybrid hasn't tested any other charge. The valence-band top is the perfect cell's highest level, moved by r²SCAN's step from its k-point to the true top, and the gap of 0.9 eV is HSE06's by our DFT code. These values leave out spin–orbit coupling, which narrows the ground state's gap by 0.02 eV.", "A carrier is widely spread in the hybrid. In so small a cell its exchange with itself and the size correction then make its level too deep, so that isn't settled. In our tests such acceptors came out 0.15 to 0.35 eV deeper than measured.", "As the Fermi level rises through the gap, the defect's charge goes from 0 to −1, then −2. (0/−1) isn't settled: at a charge of 0, a further hole may well be held like the one before it, but this method can't show by how much. (−1/−2) isn't settled, and came out 0.37 eV above the valence-band top and 0.54 eV below the conduction-band bottom. It isn't known whether the defect can turn positive.", "Counting from the valence-band top, the study from r²SCAN's energies, in the same gap, has (0/−1) shallow, about 0.033 eV from the valence-band top by a hydrogen-like model; (−1/−2) shallow, about 0.13 eV from the valence-band top by a hydrogen-like model.", "At a charge of −2, its nearest S (at first 2.35 Å away) moves about 0.05 Å inwards, and its 3 nearest Se (at first 2.46 Å away) move about 0.15 Å inwards. At a charge of −1, with one unpaired electron and 37% of the atoms' spin on two Se and four Cu, its nearest S (at first 2.35 Å away) moves by under 0.05 Å on average, and its 3 nearest Se (at first 2.46 Å away) move about 0.2 Å inwards.", "At a charge of −1 a carrier has a wide orbital, which in so small a cell gains up to 0.12 eV too much by exchange with itself, so it may be bound that much less."], "on_the_method": {"known_error": "This sort of defect wasn't checked systematically, but donors' levels deeper than 0.1 eV were 0.3 eV from measured ones on average, and anion vacancies' 0.5 eV."}}, "run_times": {"this_property": ["Our DFT code, r²SCAN single point (8 atoms, 4×4×4 k-mesh): 30 s on 4 vCPUs (Intel Xeon Platinum 8124M).", "Our DFT code, HSE06 single point with band energies, 2 runs (8 atoms, 100 k-points): 83 s (bands at 2 k-points) and 3.5 min (bands at 7 k-points) on 16 vCPUs.", "Our DFT code, HSE06 single point (8 atoms, 100 k-points): 2.8 min on 16 vCPUs (AMD EPYC).", "Our DFT code, r²SCAN single point with band energies (8 atoms, 5×5×5 k-mesh, bands at 4 k-points): 17 s on 4 vCPUs (Intel Xeon 6975P-C).", "Our DFT code, r²SCAN DFPT permittivity and Born charges with their ground state (8 atoms, 4×4×4 k-mesh): 10 min on 4 vCPUs (AMD EPYC 9R45).", "Our DFT code, r²SCAN DFPT Γ-point phonons with their ground state (8 atoms, 4×4×4 k-mesh): 4.3 min on 4 vCPUs (Intel Xeon 6975P-C).", "pydefect, finite-size charge corrections, 14 runs: 2 to 4 s each on 4 vCPUs, summing to 33 s.", "Its runs, timed or not, include those on the perfect crystal, and the semilocal search for the defect's structures."]}}